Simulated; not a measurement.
{"formula": "Nd2Ti2O7", "space_group": "P2_1", "property": "the electronic and static permittivities, Born charges and optical vibrations at Γ", "method": {"name": "the dielectric response, starting from the crystal as relaxed in r²SCANh", "program": "our DFT code", "run_in": "r²SCANh", "by_quantity": ["birefringence: r²SCANh, of the electrons alone, at long wavelengths; in size", "refractive index: r²SCANh, of the electrons alone, at long wavelengths"], "in_general": "Perturbation theory gives the electronic permittivity and, except in most magnets, the Born charges. Where it can't take the ground state's functional, another stands in. Harmonic vibrations give the ions' part. Against measurements, r²SCAN's electronic permittivity was typically 5% off (HSE06's 2%), at worst 31% high or 66% low, and the top frequency 3%. Across 120 crystals, r²SCAN's static permittivity was typically 4% off below 20, and 21% above. Our DFT code gives the electrons' response and force constants. A repeat uses VASP. Our own scripts take slopes where runs give only forces or Berry phases, impose symmetry and sum rules, find the modes, and apply Gonze and Lee's formulas.", "caveats": ["Our DFT code calculated the response to a field and the vibrations at Γ by perturbation theory in r²SCANh, for the relaxed crystal. The force constants come from a coarser k-mesh than usual, and are corrected by the change that r²SCAN shows between the two. The field's k-mesh was a little too coarse. So the response is corrected by two thirds of the change that r²SCAN shows from that mesh to a converged one, since HSE06's electronic permittivity changed by about that share in our tests.", "Our PAW files hold the 4f electrons of Nd in the core, as those of a trivalent ion, so its 4f moments and levels are left out unless a method treats that shell by name."]}, "values": {"electronic_permittivity": 4.79, "static_permittivity": 35.3, "refractive_index": 2.189, "birefringence": 0.092, "lowest_optical_vibration_at_Γ_in_cm⁻¹": 61, "highest_vibration_at_Γ_without_the_longitudinal_shift_in_cm⁻¹": 830, "highest_vibration_at_Γ_with_the_longitudinal_shift_in_cm⁻¹": 863}, "structure": {"cell": {"a": 7.655, "b": 5.477, "c": 13.075, "beta": 98.49}, "sites": [["Nd", "2a", 0.1453, 0, 0.0721], ["Nd", "2a", 0.2292, 0.5968, 0.4102], ["Nd", "2a", 0.2813, 0.1079, 0.6207], ["Nd", "2a", 0.3509, 0.568, 0.8828], ["Ti", "2a", 0.0315, 0.5928, 0.6196], ["Ti", "2a", 0.073, 0.0672, 0.8204], ["Ti", "2a", 0.4144, 0.5594, 0.1744], ["Ti", "2a", 0.4719, 0.0945, 0.3779], ["O", "2a", 0.0227, 0.9093, 0.6832], ["O", "2a", 0.0424, 0.3347, 0.5194], ["O", "2a", 0.0783, 0.8006, 0.9057], ["O", "2a", 0.1155, 0.397, 0.7272], ["O", "2a", 0.1298, 0.2839, 0.9283], ["O", "2a", 0.1739, 0.6592, 0.1952], ["O", "2a", 0.2229, 0.0422, 0.3911], ["O", "2a", 0.2729, 0.6823, 0.5921], ["O", "2a", 0.3272, 0.0035, 0.8061], ["O", "2a", 0.3737, 0.2777, 0.1117], ["O", "2a", 0.4092, 0.7676, 0.059], ["O", "2a", 0.4329, 0.4132, 0.3185], ["O", "2a", 0.468, 0.3356, 0.5212], ["O", "2a", 0.4979, 0.4013, 0.7301]], "relaxed_in": "r²SCANh", "starting_structure": "a measured one from the Crystallography Open Database"}, "notes_on_the_results": {"notes": ["Our DFT code calculated the response to a field and the vibrations at Γ by perturbation theory in r²SCANh, for the relaxed crystal. The force constants come from a coarser k-mesh than usual, and are corrected by the change that r²SCAN shows between the two. The field's k-mesh was a little too coarse. So the response is corrected by two thirds of the change that r²SCAN shows from that mesh to a converged one, since HSE06's electronic permittivity changed by about that share in our tests. Uncorrected, its mean is 4.75.", "Electronic permittivity ε∞, with the ions held: 4.93 along b, and from 4.53 to 4.91 in the plane of a and c, with a mean of 4.79. Well below the gap and above the vibrations, the mean gives a refractive index of 2.189, and the birefringence is 0.092.", "Born charges in e, as means over directions, with their range over an element's sites: Nd +3.90 to +4.28, Ti +5.37 to +5.52, O −2.95 to −2.53.", "Static permittivity, with the ions free and the cell held: 33.0 along b, and from 24.9 to 48.0 in the plane of a and c, with a mean of 35.3. Of the 30.5 that the ions add to the mean, 4.58 comes from the vibration at 215 cm⁻¹ (kinetic energy 49% O, 40% Ti and 11% Nd). The lowest vibration that adds 0.1 or more is at 61 cm⁻¹ (76% Nd, 13% O and 11% Ti), and adds 1.39. The polar vibrations' mean frequency, weighted by what each adds and taken over inverse squares, is 143 cm⁻¹.", "Optical vibrations at Γ, without the longitudinal shift, run from 61 to 830 cm⁻¹, and number 129. The lowest one's kinetic energy is 76% Nd, 13% O and 11% Ti, and the highest one's 86% O and 14% Ti. With the field that a long polar wave brings, the highest frequency in any direction is 863 cm⁻¹, and that vibration's kinetic energy is 81% O and 19% Ti."]}, "run_times": {"this_calculation": ["Our DFT code, r²SCANh DFPT Γ-point phonons with their ground state (44 atoms, 9 k-points): 3.1 h on 32 vCPUs (AMD EPYC).", "Our DFT code, r²SCAN DFPT Γ-point phonons with their ground state, 2 runs (44 atoms): 25 min (9 k-points) and 59 min (18 k-points) on 16 vCPUs (AMD EPYC).", "Our DFT code, r²SCANh single point (44 atoms, 6 k-points): 1.7 min on 16 vCPUs (AMD EPYC).", "Our DFT code, r²SCANh DFPT permittivity and Born charges with their ground state (44 atoms, 6 k-points): 18 min on 16 vCPUs (Intel Xeon).", "Our DFT code, r²SCAN DFPT permittivity and Born charges with their ground state, 2 runs (44 atoms): 2.1 min (6 k-points) and 11 min (18 k-points, 6×6×6 k-mesh for the field's response in a reduced basis) on 16 vCPUs.", "Together these used 130 vCPU-hours."]}}